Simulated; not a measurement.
{"formula": "Cs2Pr2ZrSe6", "space_group": "C2/m", "property": "orbital make-up of the electronic states", "method": {"name": "r²SCAN+rVV10, with Löwdin's projections of the states", "program": "our DFT code", "known_error": "In our tests on 61 crystals, our DFT code and VASP agreed within 0.05 eV on a centre and 1 point on a share nine times in ten, but another choice of orbitals often changes a share by 10 to 60% of itself, and typically moves a centre by 0.1 eV, or by 0.3 for an early metal's d and 0.7 for a metal's p."}, "notes": ["Our DFT code projects the states on free atoms' orbitals, made orthogonal by Löwdin's method, and our own script averages over energy, so counts and shares are approximate.", "A shell's centre is the mean energy of the middle 80% of its filled states, over all its element's atoms, and its marks are the means around their 10% and 90% points. Its count includes its share of the bonds, so a formally empty shell has one too.", "Energies are from the valence-band top, and states are counted down to −17 eV. A shell may have gaps between its marks, so its centre is a mean and needn't be a level. Weight in a distant band can pull a mark far out, and the centre too.", "The shares of the highest filled and the lowest empty state are means over any states that are degenerate with them. Those within 0.3 eV can differ, since a flatter band nearby can outweigh that state.", "The rest of the states lies in shells that aren't named, such as most elements' outer s, or in no orbital, as between the atoms. Most metals' empty p shells aren't projected on, so their neighbours' counts and shares take in part of that weight.", "The empty d shell of Cs isn't projected on, so the other atoms' shares take in part of that weight.", "The d shell of Pr is wide enough to take in part of the neighbours' states, so its weight in the filled states can be too high.", "These states are calculated without spin–orbit coupling, which would split Cs 5p and Se 4p.", "The remaining notes are on the crystal's structure and ground state.", "Pr is calculated as trivalent, with its 4f electrons held in the core, so their moment and levels are left out. Its PAW file is pslibrary's, regenerated with an added f projector that was set by agreement with VASP.", "The gap in r²SCAN+rVV10 is typically 20 to 30% too narrow, by our tests."], "values": {"filled_shells": {"Cs 5p": {"electrons_per_atom": 6.0, "centre_eV": -8.12, "lower_mark_eV": -8.5, "upper_mark_eV": -7.9}, "Pr 5d": {"electrons_per_atom": 1.8, "centre_eV": null, "lower_mark_eV": null, "upper_mark_eV": -0.9}, "Zr 4d": {"electrons_per_atom": 2.5, "centre_eV": null, "lower_mark_eV": null, "upper_mark_eV": -1.6}, "Se 4p": {"electrons_per_atom": 4.8, "centre_eV": -1.56, "lower_mark_eV": -2.7, "upper_mark_eV": -0.5}}, "shares_within_0.3_eV_of_the_valence_band_top_percent": {"Se 4p": 94, "Pr 5d": 2, "Zr 4d": 1, "the rest": 3}, "shares_within_0.3_eV_of_the_conduction_band_bottom_percent": {"Zr 4d": 41, "Pr 5d": 35, "Se 4p": 13, "the rest": 10}, "shares_of_the_highest_filled_state_percent": {"Se 4p": 97, "Pr 5d": 1, "the rest": 2}, "shares_of_the_lowest_empty_state_percent": {"Pr 5d": 38, "Zr 4d": 37, "Se 4p": 12, "the rest": 14}}, "structure": {"cell": {"a": 7.292, "b": 12.52, "c": 8.828, "beta": 106.73}, "sites": [["Cs", "4g", 0, 0.1728, 0], ["Pr", "4h", 0, 0.3333, 0.5], ["Zr", "2c", 0, 0, 0.5], ["Se", "4i", 0.2414, 0, 0.3145], ["Se", "8j", 0.2199, 0.1533, 0.687]], "relaxed_in": "r²SCAN+rVV10", "starting_structure": "a calculated one from the Alexandria database"}, "ground_state": {"method": "r²SCAN+rVV10", "program": "our DFT code", "energy_above_hull_meV_per_atom": 30, "magnetic_order_without_4f_moments": "none"}, "notes_on_the_results": {"notes": ["Part of Pr 5d lies far down, among the s bands, which pull its lower mark down to −10.1 eV, and can pull its centre too, which comes out at −2.52 eV, so neither is given as a value.", "Part of Zr 4d lies far down, among the s bands, which pull its lower mark down to −7.7 eV, and can pull its centre too, which comes out at −2.35 eV, so neither is given as a value.", "The highest energy at which Cs 5p holds most of the states is −7.87 eV, and the next band begins 4.60 eV above that."]}, "run_times": {"this_property": ["Our DFT code, r²SCAN+rVV10 single point with density of states (11 atoms, 48 k-points, 567-point k-mesh for the density of states): 49 s on 16 vCPUs (Intel Xeon)."]}}